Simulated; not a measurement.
{"material": "amorphous Zr₀.₉Y₀.₁O₁.₉₅ on Si", "family": "amorphous insulators on silicon, germanium and other cubic channels", "design": {"channel": "Si", "host": "Zr", "guest": "Y", "share": 0.1, "nitrogen": 0}, "what": "one periodic stack of amorphous Zr₀.₉Y₀.₁O₁.₉₅ and Si(001), with two interfaces", "formula": "Y4Zr34O90Si88", "method": "A stack is periodic, with two abrupt interfaces on Si(001), and has no native oxide, interlayer, hydrogen or fixed charge. The insulator has just enough extra anions to take the electrons of the faces' cut bonds. The insulator was melted and quenched between the faces by the learned potential PET-MAD, with every mass set to 25 u, under restraints that keep the channel whole, its back bonds free of anions, the anions apart and the film unpolarised. Then r²SCAN relaxed it for up to about eight steps at one k-point, with the channel's inner planes held, and lined up the two sides by the potentials at their atoms. The insulator's edges are medians over 6 cells of the glass alone, which PET-MAD quenched and r²SCAN relaxed. They are from PBE0 with 1/ε∞ of exact exchange, in one snapshot of PET-MAD's zero-point and 300 K vibrations. The channel's edges are HSE06's at r²SCAN's lattice, with the valence edge raised as spin–orbit coupling raises r²SCAN's. The code is our DFT code, but for the channel's lattice and spin–orbit shift and the glass's ε∞, which are VASP's.", "check_against_measurements": {"summary": "This method failed its check, against internal photoemission from one group on 12 channels and photoemission from seven groups on silicon. Between channels, a change in the insulator's conduction edge over the channel's valence edge was 0.68 eV off (root mean square), where 0.5 was allowed and predicting no change gives 0.70. A change of insulator was 0.69 eV off for electrons, against 0.64, and 0.87 for holes, against 0.92. Without silica, both were about twice as far off as predicting no change. Against internal photoemission, the conduction edges of insulators other than silica lay 0.5 eV too low on silicon, on average, and 0.5 eV too high on germanium. Barriers for holes were 0.7 eV too high on average, and Al₂O₃'s and HfO₂'s on silicon 0.9 to 2.3 eV too high. Nine of the alloy channels weren't compared, SiGe among them. The channel's gap, which the barrier for electrons subtracts, is unchecked, as are the density, the permittivity and the bonds.", "properties": {}}, "caveats": ["The potential feels no long-range field, and it sets where the ions near the interface end up, and so the interface's dipole. Melting eight pairs again in r²SCAN moved their mean barriers by up to 0.7 eV, and the standard errors leave that out.", "A stack has a gap if r²SCAN gives it over 0.3 eV at its one k-point. The others are averaged in, and the mean is unsound if they are the majority.", "By our own rule, a cell is partly crystallised if its cations' strongest Bragg peak is over half a perfect crystal's. Glassy ones have 0.15 to 0.4 of it, and some lie between.", "The hybrid's gaps of these glasses can miss those of real films by about 2 eV either way. Silica's is 9.9 eV against a measured 8.9 (Afanas'ev and Stesmans, 2000)."], "why_null": "On silicon, melts by this potential put the conduction edges of Al₂O₃, AlN and ZrO₂ 0.9 to 1.7 eV below those from internal photoemission, so such melts' barriers are left null where the cations are mostly Al or mostly Zr.", "against_photoemission": "This very pair wasn't compared. In the check's ZrO₂ on Si, the insulator's conduction edge over the channel's valence edge is 0.57 eV below the median of 3 series of measurements (whose values span 1.0 eV), and the barrier for holes is 0.30 eV above the median of 3 series of measurements (whose values span 0.6 eV). This design may miss by another amount.", "this_stack": {"electron_barrier_ev": null, "hole_barrier_ev": null, "r2scan_gap_at_one_k_point_ev": 1.178}, "mean_of_all_stacks": {"electron_barrier_ev": null, "hole_barrier_ev": null, "percent_with_a_gap": 100.0}, "partly_crystallised": false, "strongest_bragg_peak_of_the_cations": 0.234, "mean_atom_of_the_channel_faces": {"bonds_to_insulator_anions": 2.0, "bonds_to_insulator_cations": 0.0, "bonds_along_the_face": 0.0, "share_with_under_four_bonds": 0.0}, "largest_force_left_ev_angstrom": 0.093, "quench_ps": 13.8, "structure_from_learned_potential": {"lattice_angstrom": [[10.88, 0.0, 0.0], [0.0, 10.88, 0.0], [0.0, 0.0, 30.42]], "sites_fractional": [["Si", 0.9753, 0.9948, 0.4492], ["Si", 0.2785, 0.2552, 0.45], ["Si", 0.025, 0.5347, 0.4544], ["Si", 0.2289, 0.7397, 0.439], ["Si", 0.5173, 0.0248, 0.4476], ["Si", 0.7337, 0.2217, 0.445], ["Si", 0.4781, 0.4703, 0.4466], ["Si", 0.7745, 0.7781, 0.4585], ["Si", 0.124, 0.373, 0.4106], ["Si", 0.3789, 0.1252, 0.4001], ["Si", 0.1152, 0.8841, 0.4011], ["Si", 0.3754, 0.6195, 0.4021], ["Si", 0.6277, 0.3727, 0.4033], ["Si", 0.8728, 0.122, 0.399], ["Si", 0.6251, 0.8704, 0.4085], ["Si", 0.8753, 0.6315, 0.4088], ["Si", 0.0023, 0.254, 0.3598], ["Si", 0.2498, 0.0008, 0.3575], ["Si", 0.995, 0.7504, 0.3584], ["Si", 0.245, 0.4945, 0.3594], ["Si", 0.5028, 0.2522, 0.3567], ["Si", 0.7453, 0.9931, 0.3581], ["Si", 0.5019, 0.7498, 0.3599], ["Si", 0.7535, 0.5034, 0.3607], ["Si", 0.125, 0.125, 0.3129], ["Si", 0.375, 0.375, 0.3129], ["Si", 0.125, 0.625, 0.3129], ["Si", 0.375, 0.875, 0.3129], ["Si", 0.625, 0.125, 0.3129], ["Si", 0.875, 0.375, 0.3129], ["Si", 0.625, 0.625, 0.3129], ["Si", 0.875, 0.875, 0.3129], ["Si", 0.0, 0.0, 0.2682], ["Si", 0.25, 0.25, 0.2682], ["Si", 0.0, 0.5, 0.2682], ["Si", 0.25, 0.75, 0.2682], ["Si", 0.5, 0.0, 0.2682], ["Si", 0.75, 0.25, 0.2682], ["Si", 0.5, 0.5, 0.2682], ["Si", 0.75, 0.75, 0.2682], ["Si", 0.125, 0.375, 0.2235], ["Si", 0.375, 0.125, 0.2235], ["Si", 0.125, 0.875, 0.2235], ["Si", 0.375, 0.625, 0.2235], ["Si", 0.625, 0.375, 0.2235], ["Si", 0.875, 0.125, 0.2235], ["Si", 0.625, 0.875, 0.2235], ["Si", 0.875, 0.625, 0.2235], ["Si", 0.0, 0.25, 0.1788], ["Si", 0.25, 0.0, 0.1788], ["Si", 0.0, 0.75, 0.1788], ["Si", 0.25, 0.5, 0.1788], ["Si", 0.5, 0.25, 0.1788], ["Si", 0.75, 0.0, 0.1788], ["Si", 0.5, 0.75, 0.1788], ["Si", 0.75, 0.5, 0.1788], ["Si", 0.125, 0.125, 0.1341], ["Si", 0.375, 0.375, 0.1341], ["Si", 0.125, 0.625, 0.1341], ["Si", 0.375, 0.875, 0.1341], ["Si", 0.625, 0.125, 0.1341], ["Si", 0.875, 0.375, 0.1341], ["Si", 0.625, 0.625, 0.1341], ["Si", 0.875, 0.875, 0.1341], ["Si", 0.0003, 0.0023, 0.0892], ["Si", 0.2516, 0.2455, 0.0888], ["Si", 0.0048, 0.4971, 0.086], ["Si", 0.2543, 0.746, 0.0889], ["Si", 0.5053, 0.998, 0.0891], ["Si", 0.747, 0.2524, 0.0894], ["Si", 0.5075, 0.5018, 0.0883], ["Si", 0.7581, 0.7384, 0.0879], ["Si", 0.127, 0.3619, 0.0413], ["Si", 0.3846, 0.1282, 0.044], ["Si", 0.1325, 0.878, 0.0463], ["Si", 0.3853, 0.6262, 0.0429], ["Si", 0.6383, 0.3843, 0.0417], ["Si", 0.8675, 0.1253, 0.0455], ["Si", 0.6313, 0.8652, 0.0466], ["Si", 0.8847, 0.6203, 0.0366], ["Si", 0.981, 0.2452, 0.9966], ["Si", 0.2808, 0.9797, 0.002], ["Si", 0.9929, 0.7818, 0.9982], ["Si", 0.2777, 0.4762, 0.003], ["Si", 0.49, 0.2784, 0.0014], ["Si", 0.7662, 0.9753, 0.0024], ["Si", 0.4928, 0.7738, 0.9966], ["Si", 0.7903, 0.4678, 0.9885], ["Zr", 0.6378, 0.901, 0.9033], ["O", 0.3975, 0.5852, 0.7434], ["O", 0.6889, 0.4439, 0.6822], ["Zr", 0.3121, 0.9778, 0.8921], ["O", 0.2846, 0.0837, 0.7202], ["O", 0.5715, 0.6728, 0.5729], ["O", 0.7231, 0.7651, 0.8836], ["O", 0.4526, 0.9959, 0.494], ["O", 0.7822, 0.3112, 0.7612], ["Zr", 0.2954, 0.977, 0.527], ["O", 0.8842, 0.9903, 0.894], ["O", 0.5858, 0.0704, 0.7548], ["Zr", 0.1838, 0.6485, 0.9096], ["Zr", 0.2929, 0.4689, 0.6248], ["Zr", 0.95, 0.2094, 0.762], ["Zr", 0.5484, 0.565, 0.6933], ["O", 0.6109, 0.8719, 0.7951], ["O", 0.8416, 0.6118, 0.5916], ["O", 0.8775, 0.5779, 0.7288], ["Y", 0.4317, 0.4456, 0.8232], ["Zr", 0.6018, 0.2595, 0.7498], ["O", 0.6887, 0.9966, 0.958], ["Zr", 0.6108, 0.0211, 0.654], ["O", 0.8308, 0.0699, 0.7871], ["O", 0.6744, 0.6745, 0.6554], ["O", 0.2787, 0.7987, 0.9007], ["O", 0.7466, 0.7578, 0.5108], ["O", 0.6545, 0.0593, 0.8607], ["O", 0.6405, 0.6548, 0.7464], ["O", 0.7518, 0.5101, 0.9394], ["O", 0.0595, 0.3029, 0.5282], ["O", 0.1713, 0.4796, 0.6748], ["O", 0.2735, 0.8163, 0.4823], ["Zr", 0.0348, 0.9779, 0.9286], ["O", 0.7611, 0.2638, 0.8867], ["O", 0.8824, 0.8813, 0.4593], ["O", 0.1305, 0.9807, 0.8717], ["O", 0.2594, 0.8019, 0.6426], ["O", 0.5364, 0.5181, 0.4927], ["Zr", 0.7389, 0.7611, 0.577], ["O", 0.0037, 0.0602, 0.4961], ["O", 0.1377, 0.8684, 0.5558], ["O", 0.8376, 0.3402, 0.5702], ["O", 0.3884, 0.8811, 0.9883], ["O", 0.1018, 0.7421, 0.8107], ["O", 0.0686, 0.9633, 0.655], ["O", 0.1251, 0.405, 0.5954], ["Zr", 0.9077, 0.0379, 0.6447], ["O", 0.0568, 0.7827, 0.9486], ["Zr", 0.4513, 0.7747, 0.6168], ["Zr", 0.2399, 0.1898, 0.7751], ["O", 0.3881, 0.2775, 0.7431], ["Zr", 0.2164, 0.7074, 0.5372], ["O", 0.9656, 0.5177, 0.5027], ["O", 0.0336, 0.5634, 0.8822], ["O", 0.5312, 0.2336, 0.8159], ["O", 0.2723, 0.0876, 0.5758], ["O", 0.7336, 0.1282, 0.6202], ["Zr", 0.3103, 0.9, 0.6978], ["O", 0.3736, 0.3691, 0.4619], ["O", 0.4976, 0.6343, 0.8325], ["O", 0.3662, 0.8309, 0.5609], ["O", 0.2412, 0.3834, 0.7979], ["Zr", 0.8366, 0.1225, 0.8539], ["O", 0.0895, 0.0744, 0.779], ["O", 0.4717, 0.8113, 0.6888], ["Zr", 0.9686, 0.4789, 0.5668], ["O", 0.2257, 0.0158, 0.9531], ["O", 0.3807, 0.3754, 0.9869], ["Zr", 0.9249, 0.1942, 0.5366], ["Zr", 0.3834, 0.2022, 0.6786], ["Y", 0.8788, 0.4314, 0.8749], ["Zr", 0.7321, 0.3211, 0.628], ["O", 0.6089, 0.8888, 0.6074], ["O", 0.8943, 0.8977, 0.9866], ["O", 0.7552, 0.9626, 0.6895], ["O", 0.085, 0.6437, 0.5781], ["O", 0.4041, 0.4086, 0.6781], ["O", 0.1386, 0.5754, 0.7525], ["O", 0.4222, 0.0269, 0.6547], ["Zr", 0.5043, 0.508, 0.5562], ["O", 0.3292, 0.5865, 0.5654], ["O", 0.8068, 0.2486, 0.4896], ["O", 0.5776, 0.2107, 0.6798], ["O", 0.7292, 0.5177, 0.8407], ["O", 0.6248, 0.1251, 0.4581], ["O", 0.3697, 0.3644, 0.571], ["Zr", 0.0171, 0.7126, 0.735], ["O", 0.5136, 0.4141, 0.8863], ["O", 0.882, 0.8773, 0.6034], ["O", 0.2218, 0.5491, 0.9615], ["O", 0.9863, 0.7079, 0.6683], ["Zr", 0.5706, 0.2428, 0.8933], ["O", 0.1418, 0.6359, 0.4687], ["Zr", 0.2234, 0.2556, 0.5612], ["O", 0.1133, 0.2898, 0.7346], ["Zr", 0.7476, 0.9295, 0.7558], ["O", 0.9434, 0.4772, 0.8059], ["O", 0.2654, 0.5582, 0.8587], ["O", 0.8868, 0.8186, 0.7612], ["Zr", 0.1747, 0.9043, 0.7957], ["O", 0.2576, 0.1801, 0.4963], ["O", 0.4333, 0.5993, 0.6393], ["Zr", 0.4931, 0.7295, 0.7793], ["Zr", 0.7615, 0.504, 0.7762], ["O", 0.6058, 0.4004, 0.5946], ["O", 0.552, 0.7478, 0.9482], ["O", 0.351, 0.8583, 0.7705], ["Zr", 0.0712, 0.8138, 0.6171], ["O", 0.9, 0.42, 0.6435], ["O", 0.9863, 0.16, 0.6026], ["O", 0.4751, 0.9023, 0.8669], ["O", 0.8949, 0.3598, 0.9776], ["Y", 0.6128, 0.6021, 0.895], ["Zr", 0.8319, 0.5878, 0.6635], ["Zr", 0.5075, 0.0367, 0.8172], ["O", 0.9215, 0.1706, 0.6949], ["Y", 0.0576, 0.3012, 0.66], ["O", 0.2523, 0.2611, 0.638], ["Zr", 0.1142, 0.5447, 0.8189], ["Zr", 0.2681, 0.454, 0.7302], ["O", 0.0146, 0.1494, 0.9572], ["O", 0.578, 0.4364, 0.7666], ["O", 0.9583, 0.2442, 0.8306], ["O", 0.3105, 0.0531, 0.8177], ["O", 0.1455, 0.8525, 0.7316], ["O", 0.5614, 0.2323, 0.9584], ["O", 0.4271, 0.1267, 0.8886]]}, "structure_after_r2scan": {"lattice_angstrom": [[10.88, 0.0, 0.0], [0.0, 10.88, 0.0], [0.0, 0.0, 30.42]], "sites_fractional": [["Si", 0.9736, 0.9948, 0.4484], ["Si", 0.2762, 0.2608, 0.4488], ["Si", 0.0217, 0.5359, 0.4539], ["Si", 0.2252, 0.7403, 0.439], ["Si", 0.5132, 0.0282, 0.447], ["Si", 0.7298, 0.2218, 0.4435], ["Si", 0.476, 0.4743, 0.4451], ["Si", 0.7713, 0.7811, 0.456], ["Si", 0.1204, 0.3748, 0.4106], ["Si", 0.376, 0.1281, 0.3999], ["Si", 0.1138, 0.8847, 0.4009], ["Si", 0.3731, 0.6233, 0.402], ["Si", 0.6259, 0.3748, 0.4031], ["Si", 0.8704, 0.1224, 0.3987], ["Si", 0.6215, 0.8733, 0.4083], ["Si", 0.8736, 0.633, 0.4084], ["Si", 0.0012, 0.2532, 0.3594], ["Si", 0.2496, 0.0007, 0.3573], ["Si", 0.9945, 0.7506, 0.3579], ["Si", 0.2443, 0.495, 0.3593], ["Si", 0.5024, 0.2526, 0.3564], ["Si", 0.7443, 0.9928, 0.3577], ["Si", 0.5016, 0.7506, 0.3593], ["Si", 0.7531, 0.5034, 0.3601], ["Si", 0.125, 0.125, 0.3129], ["Si", 0.375, 0.375, 0.3129], ["Si", 0.125, 0.625, 0.3129], ["Si", 0.375, 0.875, 0.3129], ["Si", 0.625, 0.125, 0.3129], ["Si", 0.875, 0.375, 0.3129], ["Si", 0.625, 0.625, 0.3129], ["Si", 0.875, 0.875, 0.3129], ["Si", 0.0, 0.0, 0.2682], ["Si", 0.25, 0.25, 0.2682], ["Si", 0.0, 0.5, 0.2682], ["Si", 0.25, 0.75, 0.2682], ["Si", 0.5, 0.0, 0.2682], ["Si", 0.75, 0.25, 0.2682], ["Si", 0.5, 0.5, 0.2682], ["Si", 0.75, 0.75, 0.2682], ["Si", 0.125, 0.375, 0.2235], ["Si", 0.375, 0.125, 0.2235], ["Si", 0.125, 0.875, 0.2235], ["Si", 0.375, 0.625, 0.2235], ["Si", 0.625, 0.375, 0.2235], ["Si", 0.875, 0.125, 0.2235], ["Si", 0.625, 0.875, 0.2235], ["Si", 0.875, 0.625, 0.2235], ["Si", 0.0, 0.25, 0.1788], ["Si", 0.25, 0.0, 0.1788], ["Si", 0.0, 0.75, 0.1788], ["Si", 0.25, 0.5, 0.1788], ["Si", 0.5, 0.25, 0.1788], ["Si", 0.75, 0.0, 0.1788], ["Si", 0.5, 0.75, 0.1788], ["Si", 0.75, 0.5, 0.1788], ["Si", 0.125, 0.125, 0.1341], ["Si", 0.375, 0.375, 0.1341], ["Si", 0.125, 0.625, 0.1341], ["Si", 0.375, 0.875, 0.1341], ["Si", 0.625, 0.125, 0.1341], ["Si", 0.875, 0.375, 0.1341], ["Si", 0.625, 0.625, 0.1341], ["Si", 0.875, 0.875, 0.1341], ["Si", 0.9989, 0.0026, 0.0893], ["Si", 0.2505, 0.246, 0.0893], ["Si", 0.0037, 0.4966, 0.0861], ["Si", 0.2534, 0.7466, 0.0891], ["Si", 0.5041, 0.9982, 0.0891], ["Si", 0.7467, 0.2524, 0.0896], ["Si", 0.5063, 0.5029, 0.0881], ["Si", 0.7566, 0.7393, 0.088], ["Si", 0.124, 0.3601, 0.0416], ["Si", 0.3815, 0.1277, 0.0444], ["Si", 0.1297, 0.8774, 0.0461], ["Si", 0.381, 0.6258, 0.0425], ["Si", 0.6357, 0.3827, 0.0419], ["Si", 0.8644, 0.1236, 0.0454], ["Si", 0.6288, 0.8648, 0.0464], ["Si", 0.8813, 0.6195, 0.0366], ["Si", 0.9774, 0.2442, 0.9971], ["Si", 0.2777, 0.98, 0.0022], ["Si", 0.9891, 0.7812, 0.9989], ["Si", 0.2742, 0.473, 0.0037], ["Si", 0.4866, 0.2769, 0.0022], ["Si", 0.7627, 0.9748, 0.0017], ["Si", 0.488, 0.7743, 0.9972], ["Si", 0.7864, 0.4663, 0.9894], ["Zr", 0.6258, 0.8949, 0.9037], ["O", 0.3869, 0.586, 0.7458], ["O", 0.683, 0.4397, 0.6801], ["Zr", 0.306, 0.9678, 0.8932], ["O", 0.2723, 0.089, 0.7197], ["O", 0.566, 0.6688, 0.5747], ["O", 0.7125, 0.7621, 0.8827], ["O", 0.4442, 0.9997, 0.4929], ["O", 0.7732, 0.3132, 0.7617], ["Zr", 0.2847, 0.9834, 0.5248], ["O", 0.8865, 0.9925, 0.8924], ["O", 0.5753, 0.069, 0.7564], ["Zr", 0.1758, 0.6453, 0.9115], ["Zr", 0.2843, 0.4763, 0.6259], ["Zr", 0.9402, 0.2106, 0.7614], ["Zr", 0.5418, 0.5572, 0.6956], ["O", 0.6034, 0.8707, 0.7953], ["O", 0.8304, 0.6177, 0.591], ["O", 0.8653, 0.5816, 0.728], ["Y", 0.4233, 0.4428, 0.8235], ["Zr", 0.5936, 0.2571, 0.7505], ["O", 0.6874, 0.9936, 0.9564], ["Zr", 0.5859, 0.0121, 0.6545], ["O", 0.8215, 0.0715, 0.7863], ["O", 0.6609, 0.6704, 0.6593], ["O", 0.2805, 0.79, 0.9062], ["O", 0.7358, 0.7586, 0.5081], ["O", 0.648, 0.054, 0.861], ["O", 0.6266, 0.6557, 0.7483], ["O", 0.7459, 0.5075, 0.94], ["O", 0.0527, 0.306, 0.5278], ["O", 0.1612, 0.4815, 0.6749], ["O", 0.2662, 0.8185, 0.4824], ["Zr", 0.0295, 0.9766, 0.9299], ["O", 0.7514, 0.2624, 0.8864], ["O", 0.8804, 0.883, 0.4609], ["O", 0.1294, 0.9682, 0.8718], ["O", 0.2475, 0.8096, 0.6418], ["O", 0.5333, 0.5233, 0.4915], ["Zr", 0.7288, 0.7663, 0.5738], ["O", 0.0053, 0.0623, 0.4949], ["O", 0.1279, 0.8704, 0.5551], ["O", 0.8281, 0.3447, 0.5676], ["O", 0.3882, 0.8854, 0.9873], ["O", 0.0962, 0.7447, 0.8101], ["O", 0.0502, 0.9679, 0.6543], ["O", 0.1173, 0.4113, 0.5946], ["Zr", 0.8864, 0.0411, 0.6449], ["O", 0.0515, 0.7786, 0.949], ["Zr", 0.4395, 0.7721, 0.6148], ["Zr", 0.2296, 0.194, 0.7759], ["O", 0.3764, 0.2826, 0.7446], ["Zr", 0.2108, 0.7131, 0.5382], ["O", 0.9603, 0.5204, 0.5021], ["O", 0.0246, 0.5634, 0.8824], ["O", 0.5223, 0.2344, 0.8168], ["O", 0.2521, 0.0914, 0.5738], ["O", 0.7148, 0.128, 0.6213], ["Zr", 0.2987, 0.9106, 0.6952], ["O", 0.372, 0.3735, 0.4612], ["O", 0.4886, 0.6299, 0.8347], ["O", 0.3569, 0.8394, 0.5601], ["O", 0.2293, 0.386, 0.7985], ["Zr", 0.8278, 0.122, 0.8536], ["O", 0.0794, 0.0766, 0.7791], ["O", 0.4721, 0.848, 0.6817], ["Zr", 0.9597, 0.4832, 0.5665], ["O", 0.2208, 0.0156, 0.9533], ["O", 0.3794, 0.3753, 0.9868], ["Zr", 0.9193, 0.1954, 0.5347], ["Zr", 0.3721, 0.21, 0.679], ["Y", 0.8709, 0.4297, 0.8748], ["Zr", 0.7269, 0.3192, 0.6252], ["O", 0.5979, 0.8895, 0.6047], ["O", 0.8922, 0.8982, 0.9857], ["O", 0.7404, 0.9641, 0.6895], ["O", 0.0783, 0.647, 0.5781], ["O", 0.3947, 0.4097, 0.6783], ["O", 0.126, 0.5766, 0.7522], ["O", 0.4013, 0.0447, 0.65], ["Zr", 0.4983, 0.5063, 0.5545], ["O", 0.3313, 0.6027, 0.5707], ["O", 0.8049, 0.2522, 0.4878], ["O", 0.5627, 0.2068, 0.6833], ["O", 0.7173, 0.5123, 0.8411], ["O", 0.6221, 0.1261, 0.4591], ["O", 0.3592, 0.3764, 0.569], ["Zr", 0.0074, 0.7151, 0.7335], ["O", 0.5029, 0.4095, 0.887], ["O", 0.87, 0.8807, 0.6018], ["O", 0.2145, 0.5389, 0.9609], ["O", 0.9755, 0.7099, 0.6672], ["Zr", 0.5627, 0.2386, 0.894], ["O", 0.1401, 0.635, 0.4684], ["Zr", 0.216, 0.2625, 0.5607], ["O", 0.1028, 0.2917, 0.7343], ["Zr", 0.7375, 0.9297, 0.7555], ["O", 0.9322, 0.4831, 0.8059], ["O", 0.2553, 0.5589, 0.8588], ["O", 0.8795, 0.822, 0.7599], ["Zr", 0.1674, 0.9073, 0.7945], ["O", 0.2546, 0.1878, 0.4956], ["O", 0.4157, 0.6105, 0.6477], ["Zr", 0.4832, 0.7298, 0.7828], ["Zr", 0.7536, 0.5051, 0.7767], ["O", 0.596, 0.3997, 0.5939], ["O", 0.5463, 0.7465, 0.9484], ["O", 0.3447, 0.8595, 0.7681], ["Zr", 0.0568, 0.8199, 0.6164], ["O", 0.8942, 0.4228, 0.641], ["O", 0.9651, 0.1648, 0.6028], ["O", 0.4651, 0.8939, 0.8644], ["O", 0.8915, 0.3591, 0.978], ["Y", 0.6047, 0.5962, 0.8964], ["Zr", 0.8209, 0.5879, 0.6625], ["Zr", 0.4984, 0.0357, 0.818], ["O", 0.9088, 0.1757, 0.6944], ["Y", 0.0487, 0.3024, 0.6591], ["O", 0.2438, 0.2674, 0.6359], ["Zr", 0.1047, 0.55, 0.8193], ["Zr", 0.2569, 0.4579, 0.731], ["O", 0.01, 0.1501, 0.9566], ["O", 0.5697, 0.4365, 0.7644], ["O", 0.947, 0.247, 0.8302], ["O", 0.3016, 0.0547, 0.8162], ["O", 0.1373, 0.8552, 0.7303], ["O", 0.5549, 0.2277, 0.9587], ["O", 0.4239, 0.1157, 0.8884]]}, "definitions": "The barrier for holes is the channel's valence edge less the insulator's, and that for electrons is the insulator's conduction edge less the channel's. By our own rule, the glass's valence edge passes over one filled level for every 20 anions, which in oxides usually puts it 0.2 to 0.7 eV under the highest, and with nitrogen can put it further. Its conduction edge passes over up to as many empty levels that are spread over fewer than ten atoms.", "run_times": ["r²SCAN and HSE06 on the channel's crystal in our DFT code (8 atoms): 26 s on 16 vCPUs (Intel Xeon).", "melt, quench and vibrations of the glass with PET-MAD, 6 runs (103 atoms): 875 to 2,463 s each on 4 vCPUs (AMD EPYC, Intel Xeon).", "r²SCAN relaxation of the glass in our DFT code, 6 runs (103 atoms): 186 to 377 s each on 16 vCPUs (AMD EPYC).", "levels of the glass in our DFT code, once with HSE06 and twice with dielectric-dependent PBE0, 6 runs (103 atoms): 260 to 349 s each on 16 vCPUs (AMD EPYC, Intel Xeon).", "melt and quench of the insulator on the channel with PET-MAD, 10 runs (216 atoms): 528 to 1,448 s each on 16 vCPUs (AMD EPYC, Intel Xeon).", "r²SCAN relaxation of the stack in our DFT code, 10 runs (216 atoms): 92 to 184 s each on 16 vCPUs (AMD EPYC, Intel Xeon)."]}